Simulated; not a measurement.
{"formula": "Ba2ZnSi2O7", "space_group": "C2/c", "property": "relaxed structure and formation energy", "method": {"name": "r²SCAN", "program": "dft", "known_error": "On oxides and halides in our tests, it missed measured formation enthalpies by 0.07 eV per atom and volumes by 1% on average. Its competing phases and elements may have used any of our builds. Put on one zero, their energies agreed within 0.13 meV per atom in nine of ten, but about one magnetic run in fifty ended in another state."}, "notes": ["A learned potential took the relaxation's first steps, and DFT finished it. No distortion of lower symmetry was looked for, except any that an order of spins or orbitals brings, so the crystal may be unstable against one.", "The hull is built from a list of measured and predicted phases of these elements, in the same method. Most of those were relaxed by a learned potential and then loosely by DFT, which in a few left the potential's cell as it was.", "A label such as O1 counts that element's sites, in the structure's order.", "The formation energy is relative to bcc Ba, hcp Zn, diamond Si and O₂ molecules.", "Our list of phases has no other structure of this formula, so none was compared.", "The gap in r²SCAN is typically 20 to 30% too narrow, by our tests."], "values": {"formation_energy_eV_per_atom": -2.999, "energy_above_hull_meV_per_atom": 0, "cohesive_energy_eV_per_atom": 5.9, "band_gap_eV": 4.77, "gap_is_direct": false, "least_direct_gap_eV": 4.91, "density_g_per_cm3": 4.72, "volume_Å3_per_atom": 14.89, "magnetic_order": "none", "dimensions_of_bonding": 3, "is_polar": false, "nearest_neighbours_Å": {"Si–O": 1.6, "Zn–O": 1.95, "Ba–O": 2.69}, "neighbours": {"Ba": "8 O at 2.69 to 2.95 Å", "Zn": "4 O (2 at 1.95 and 2 at 1.97 Å) [ZnO₄ tetrahedron, angles 100 to 118°]", "Si": "4 O (1 at 1.60, 2 at 1.63 and 1 at 1.68 Å) [SiO₄ tetrahedron, angles 103 to 116°]", "O1": "2 Si at 1.68 Å (141° apart) and 2 Ba at 2.95 Å", "O2 and O4": "1 Si at 1.63 Å, 1 Zn at 1.95 to 1.97 Å (Si–O–Zn 117 to 118°) and 2 Ba at 2.73 to 2.84 Å", "O3": "1 Si at 1.60 Å and 3 Ba (1 at 2.69, 1 at 2.82 and 1 at 2.86 Å)"}, "shortest_distances_of_other_pairs_Å": {"Zn–Si": 3.07, "Si–Si": 3.16, "Ba–Si": 3.38, "Ba–Zn": 3.88}, "lowest_mixture_of_other_formulas": [{"formula": "BaZnSiO4", "space_group": "P6_3", "share_of_atoms": 0.583, "formation_energy_eV_per_atom": -2.794, "structure_is_from": "the Materials Project"}, {"formula": "BaSiO3", "space_group": "C2/c", "share_of_atoms": 0.417, "formation_energy_eV_per_atom": -3.243, "structure_is_from": "the Materials Project"}], "energy_above_that_mixture_meV_per_atom": -18}, "measured": ["Measured at an unlisted temperature: a = 8.434 Å, b = 10.722 Å, c = 8.436 Å and β = 111.30° (Kaiser and Jeitschko, Zeitschrift für Kristallographie - New Crystal Structures 217, 25, 2002; COD 8100589). The relaxed volume is 0.5% larger. In the measured cell, the relaxed fractional coordinates put every atom within 0.01 Å of its measured place.", "Measured on Ba2ZnSi2O7 (C2/c): density 4.75 g/cm³ (Eu-doped).", "Measured: volume 14.81 Å³/atom (293 K, diffraction)."], "structure": {"cell": {"a": 8.44, "b": 10.74, "c": 8.448, "beta": 111.07}, "sites": [["Ba", "8f", 0.2263, 0.0424, 0.4738], ["Zn", "4e", 0, 0.7416, 0.25], ["Si", "8f", 0.1141, 0.2816, 0.1371], ["O", "4e", 0, 0.3333, 0.25], ["O", "8f", 0.0286, 0.3525, 0.9555], ["O", "8f", 0.1093, 0.1323, 0.1322], ["O", "8f", 0.199, 0.1573, 0.7649]], "relaxed_in": "r²SCAN", "before_relaxation": {"source": "a measured one from the Crystallography Open Database", "space_group": "C2/c", "cell": {"a": 8.434, "b": 10.722, "c": 8.436, "beta": 111.3}, "sites": [["Ba", "8f", 0.226, 0.0427, 0.4738], ["Zn", "4e", 0, 0.7414, 0.25], ["Si", "8f", 0.114, 0.2821, 0.137], ["O", "4e", 0, 0.3332, 0.25], ["O", "8f", 0.0284, 0.3528, 0.9561], ["O", "8f", 0.1099, 0.1327, 0.1321], ["O", "8f", 0.1998, 0.1569, 0.7656]]}}, "notes_on_the_results": {"notes": ["Through its 8 O, Ba shares edges with 5 Ba and 3 Si, and corners with 1 Ba, 4 Zn and 3 Si. Through its 4 O, Zn shares corners with 8 Ba and 4 Si. Through its 4 O, Si shares edges with 3 Ba, and corners with 3 Ba, 2 Zn and 1 Si (Si–O–Si 141°).", "The relaxed crystal is itself among the listed phases, one from the Materials Project, and the Materials Project or the COD lists a sample in its space group.", "No moments survive from a start with parallel spins.", "The band gap is indirect, from the zone-boundary point k = (0, 1, 0) to Γ. The least direct gap lies at Γ. Here k is in the reciprocal axes of the conventional cell."]}, "run_times": {"relaxation_and_ground_state": ["The learned potential PET-MAD, first guess at the structure, which DFT may not use (24 atoms): 10 s on 4 vCPUs (Intel Xeon).", "r²SCAN single point, 2 runs (24 atoms): 7 s (30 k-points, spin-polarised) and 20 s (120 k-points) on 16 vCPUs.", "r²SCAN relaxation (24 atoms, 30 k-points, 5 steps): 10 s on 16 vCPUs (AMD EPYC).", "r²SCAN single point with band energies (24 atoms, 30 k-points, bands at 72 k-points): 8 s on 16 vCPUs (AMD EPYC).", "r²SCAN single point with band energies (24 atoms, 30 k-points, bands at 10 k-points): 10 s on 4 vCPUs (AMD EPYC).", "Together these used 13 vCPU-minutes."]}}